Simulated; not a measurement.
{"formula": "Mg5GeBr12", "space_group": "C2/m", "property": "refractive index and optical absorption", "method": {"name": "r²SCAN+rVV10 by independent particles, moved to HSE06's gap, without excitons, local fields, phonons or spin–orbit coupling", "program": "dft", "known_error": "In our tests on 54 crystals with direct gaps over 1.2 eV, it missed the refractive index measured below the gap by 3% on average, while Abbe numbers were about a quarter too high, and absorption near the edge was often only half the measured."}, "notes": ["Local fields would lower the index and the absorption most for light polarised perpendicular to its layers. In our tests on four layered semiconductors, that index less the one within the layers was 0.2 to 0.6 too high, so a large birefringence may be half the real one, and a small one many times too small or of the wrong sign.", "The onsets rest on HSE06's gap, which is too narrow in such halides, and leave out excitons, which lower a real edge and so take back part of that error. In our tests on five, that gap lay from 1.5 eV under the measured edge of absorption to 0.3 above it.", "Coordinates of k are in the reciprocal axes of the conventional cell.", "The remaining notes are on the crystal's structure and ground state.", "The gap of a halide in r²SCAN+rVV10 is typically 25 to 35% too narrow, by our tests."], "values": {"refractive_index_at_long_wavelengths": 1.95, "electronic_permittivity": 3.79, "refractive_index_at_589_nm": 2.0, "refractive_index_at_589_nm_by_polarisation": {"perpendicular to the ab plane": 1.97, "along a": 2.02, "along b": 2.02}, "birefringence_at_long_wavelengths": 0.046, "birefringence_at_589_nm": 0.052, "abbe_number": 24, "onset_of_direct_absorption_at_1_per_μm_eV": 4.28, "onset_above_band_gap_eV": 0.07, "onset_of_direct_absorption_at_10_per_μm_eV": 4.72, "direct_absorption_at_589_nm_per_μm": 0, "efficiency_of_an_ideal_solar_cell_0.5_μm_thick_by_direct_absorption_percent": 0.0}, "structure": {"cell": {"a": 6.69, "b": 11.588, "c": 12.74, "beta": 100.08}, "sites": [["Mg", "2a", 0, 0, 0], ["Mg", "4g", 0, 0.3335, 0], ["Mg", "4h", 0, 0.1667, 0.5], ["Ge", "2d", 0, 0.5, 0.5], ["Br", "4i", 0.193, 0, 0.6227], ["Br", "4i", 0.3731, 0, 0.119], ["Br", "8j", 0.1273, 0.1666, 0.8817], ["Br", "8j", 0.2148, 0.3261, 0.6227]], "relaxed_in": "r²SCAN+rVV10", "starting_structure": "a calculated one from the Alexandria database"}, "ground_state": {"method": "r²SCAN+rVV10", "program": "dft", "energy_above_hull_meV_per_atom": 6, "magnetic_order": "none"}, "notes_on_the_results": {"notes": ["Every transition is moved up by 0.52 eV, which makes the least direct gap 4.26 eV, as in HSE06. The band gap in HSE06 is 4.21 eV, and without phonons nothing is absorbed between the two. The calculated cell is nearly 3 copies of a smaller one, whose bands it folds together, so the least direct gap here may be an indirect gap of that smaller cell.", "The transition across r²SCAN+rVV10's least direct gap, at the zone-boundary point k = (0, 0, 0.5) in this cell's folded zone, is weak: its Kane energy 2|p|²/m is 0.93 eV, as a mean over polarisations. The first transition at that point whose mean Kane energy is 1 eV or more lies 0.60 eV higher.", "Some polarisation reaches 1 per μm at 4.26 eV, and at 4.54 eV all of them do, a spread of 0.28 eV. The first polarisation lies perpendicular to the ab plane and the last along a, 89° apart.", "Up to 11 eV, the mean ε₂, smoothed by 0.1 eV, has peaks of 5.5 at 4.9 eV, 5.1 at 6.2 eV, 6.5 at 8.4 eV and 6.8 at 9.9 eV."]}, "run_times": {"this_property": ["HSE06 single point with band energies (18 atoms, 12 k-points, bands at 6 k-points): 23 s on 16 vCPUs (Intel Xeon).", "r²SCAN+rVV10 single point with independent-particle optics (18 atoms, 40 k-points, 20-point k-mesh for the optics, 161 bands, k·p interpolation between the k-points): 23 s on 16 vCPUs (AMD EPYC).", "r²SCAN+rVV10 single point with independent-particle optics (18 atoms, 40 k-points, 1 k-point for the optics, 43 empty bands): 10 s on 16 vCPUs (AMD EPYC).", "Together these used 15 vCPU-minutes."]}}